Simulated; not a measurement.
{"formula": "Ti2VPd", "space_group": "P4/mmm", "property": "surface energy and work function", "of": {"face": "(1 0 1)", "terminations": ["V, with Ti at 0.73 Å beneath it as cut", "Ti, with Pd at 0.67 Å beneath it as cut"]}, "method": {"name": "r²SCAN on a slab", "program": "dft", "known_error": "In our r²SCAN tests on four faces of Fe and Ni, work functions were 0.25 to 1.0 eV too low, and Fe's mean surface energy matched measurement; other magnets' are untested."}, "notes": ["The slab was started in the crystal's magnetic order, and no other was tried at the face.", "The surface stress is rough: in our test on one face of a metal, it went from 0.8 to 1.9 N/m with the mesh and the thickness.", "The moments are sizes, for each element's outermost atoms, however deep those lie. Each is within a sphere whose radius is about 0.4 of its atom's shortest bond, so a change in that bond at the face changes the value by that alone.", "The slab's two sides differ, so its energy and stress are their means, and any pair of numbers is in the order of the terminations.", "The slab is bare and stoichiometric. A learned potential (PET-OMat) chose its cut and starting positions, from which r²SCAN relaxed it, with its middle held. A reconstruction may have been missed, and no other thickness was tried.", "The remaining notes are on the crystal's structure and ground state.", "A non-collinear magnetic order, of which none was calculated, may be lower.", "r²SCAN can give a metal moments that are too large, or that the real one lacks, and can choose the wrong order."], "caution": "The crystal's structure or ground state is in some doubt; see the notes after the results.", "structure": {"cell": {"a": 3.129, "c": 6.278}, "sites": [["Ti", "2g", 0, 0, 0.2406], ["V", "1c", 0.5, 0.5, 0], ["Pd", "1d", 0.5, 0.5, 0.5]], "relaxed_in": "r²SCAN", "starting_structure": "a calculated one from the Open Quantum Materials Database", "slab": {"atoms": 64, "thickness_A": 11.2, "surface_cell": {"a": 7.68, "b": 11.73, "gamma": 102.8}}}, "values": {"mean_surface_energy_J_per_m2": 2.1, "work_function_eV": [3.55, 3.69], "mean_tensile_surface_stress_averaged_over_directions_N_per_m": 1.6, "outer_atoms_move_out_from_slab_middle_A": [{"V": -0.14}, {"Ti": -0.17}], "moment_within_spheres_of_topmost_atoms_μB": [{"V": 2.25}, {"V": {"least": 0.83, "greatest": 1.19}}], "their_moment_within_spheres_in_the_crystal_μB": [{"V": 1.28}, {"V": 1.28}]}, "ground_state": {"method": "r²SCAN", "program": "dft", "energy_above_hull_meV_per_atom": 0, "magnetic_order": "antiferromagnetic"}, "notes_on_the_results": {"notes": ["The cut breaks 18.2 Ti–Pd (2.74 to 2.76 Å), 18.2 Ti–V (2.65 to 2.72 Å), 13.7 Ti–Ti (3.13 to 3.26 Å), 4.6 Pd–Pd (3.12 to 3.14 Å), 4.6 V–Pd (3.14 Å) and 4.6 V–V (3.07 to 3.19 Å) bonds per nm², for the two new faces together.", "Another cut of this face gives 2.16 J/m².", "The remaining notes are on the crystal's structure and ground state.", "In its magnetic order, a distortion strains the crystal by up to 0.2% and shifts atoms by up to 0.04 Å, which is averaged out in the structure that is given."]}, "run_times": {"this_property": ["The learned potential PET-OMat, first guess at the structure, which DFT may not use (16 atoms): 6 s on 4 vCPUs (AMD EPYC).", "The learned potential PET-OMat, screening and relaxations of candidate slabs, 3 runs (at most 96 atoms): from 25 s (1 face) to 1.8 min (9 faces) on 16 vCPUs, summing to 2.9 min.", "r²SCAN relaxation in a fixed cell, 4 runs (spin-polarised, cell with vacuum): from 2.0 min (32 atoms, 45 k-points, 5 steps) to 18 min (64 atoms, 20 k-points, 8 steps) on 16 vCPUs, summing to 43 min.", "r²SCAN single point, 7 runs (spin-polarised): from 58 s (16 atoms, 945 k-points) to 20 min (64 atoms, 40 k-points, cell with vacuum) on 16 vCPUs, summing to 53 min.", "Together these used 26 vCPU-hours.", "These runs were for 4 cuts of its faces together."]}}